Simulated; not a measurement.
{"material": "amorphous Zr₀.₈Sc₀.₂O₁.₉ on GaN", "family": "amorphous insulators on GaN and silicon carbide", "design": {"channel": "GaN", "host": "Zr", "guest": "Sc", "share": 0.2, "nitrogen": 0}, "what": "band alignment of amorphous Zr₀.₈Sc₀.₂O₁.₉ on GaN(0001)", "method": "The line-up is the mean of 10 stacks in r²SCAN, and the insulator's edges are the median of 6 vibrating cells in dielectric-dependent PBE0. All were quenched with the learned potential PET-MAD. The channel's edges are HSE06's, with spin–orbit coupling. The code is our DFT code, but for the channel's lattice and spin–orbit shift and the permittivity, which are VASP's. The interfaces are abrupt, with no interlayer. A stack has a gap if r²SCAN gives it over 0.3 eV at its one k-point. The others are averaged in, and the barriers are unsound if they are the majority. The optical permittivity is from r²SCAN in VASP.", "check_against_measurements": {"summary": "Barriers for holes were compared with 18 photoemission values from three groups, mostly of simple oxides on GaN. A change of insulator within one group's values was 0.63 eV off, against 1.03 eV for predicting no change, but among the metal oxides alone it was hardly better than predicting no change. Barriers for electrons failed the same check (1.6 eV off, no better than no change), and oxynitrides, the interface's own dipole and the other properties are unchecked.", "properties": {"barrier for holes": {"bar": "missed, with an error in a change of 0.63 eV, where 0.5 was allowed and predicting no change gives 1.03", "least_change_taken_as_resolved": "0.65 eV"}}, "failed": {"barrier for electrons": "an error in a change of 1.63 eV, against a bar of 0.50 and 1.60 for predicting no change"}}, "known_limit": "Against 12 measured cases on GaN and SiC, ten of this method's conduction edges were within about 0.8 eV, as often high as low. MgO's was about 3 eV too low, and that of an oxide of Al and Ti 1.5 eV too high. So a change in the barrier for electrons between insulators was no better than predicting none.", "caveats": ["By our own rule, a cell is partly crystallised if its cations' strongest Bragg peak is over half a perfect crystal's. Glassy ones have 0.15 to 0.4 of it, and some lie between.", "The hybrid's gaps of these glasses can miss those of real films by about 2 eV either way. Silica's is 9.9 eV against a measured 8.9 (Afanas'ev and Stesmans, 2000), and MgO's barriers on GaN are 2.3 eV for holes and 0.1 for electrons, against a measured 1.2 and 2.8 (Supardan and colleagues, 2019)."], "against_photoemission": "This very pair wasn't compared. In the check's ZrO₂ on GaN, the insulator's conduction edge over the channel's valence edge is 0.32 eV below one group's measured value, and the barrier for holes is 0.75 eV above one group's measured value. This design may miss by another amount.", "percent_of_stacks_with_a_gap": 100.0, "channel_gap_ev": 3.154, "values": {"electron_barrier_ev": 1.531, "hole_barrier_ev": 1.038, "insulator_gap_ev": 5.724, "density_g_cm3": 4.965, "optical_permittivity": 4.429}, "standard_errors_of_sampling": {"electron_barrier_ev": 0.087, "hole_barrier_ev": 0.081, "insulator_gap_ev": 0.099, "density_g_cm3": 0.04, "optical_permittivity": 0.051}, "partly_crystallised_but_counted_with_the_rest": {"stacks": "0 of 10", "cells_of_the_glass": "2 of 6"}, "definitions": "The barrier for holes is the channel's valence edge less the insulator's, and that for electrons is the insulator's conduction edge less the channel's. By our own rule, the glass's valence edge passes over one filled level for every 20 anions, which in oxides usually puts it 0.2 to 0.7 eV under the highest, and with nitrogen can put it further. Its conduction edge passes over up to as many empty levels that are spread over fewer than ten atoms.", "run_times": ["r²SCAN and HSE06 on the channel's crystal in our DFT code (4 atoms): 11 s on 16 vCPUs (Intel Xeon).", "melt, quench and vibrations of the glass with PET-MAD, 6 runs (87 atoms): 1,671 to 1,768 s each on 4 vCPUs (AMD EPYC).", "r²SCAN relaxation of the glass in our DFT code, 6 runs (87 atoms): 64 to 250 s each on 16 vCPUs (AMD EPYC, Intel Xeon).", "levels of the glass in our DFT code, once with HSE06 and twice with dielectric-dependent PBE0, 6 runs (87 atoms): 143 to 413 s each on 16 vCPUs (AMD EPYC).", "melt and quench of the insulator on the channel with PET-MAD, 10 runs (293 atoms): 1,085 to 1,841 s each on 16 vCPUs (AMD EPYC, Intel Xeon).", "r²SCAN relaxation of the stack in our DFT code, 10 runs (383 atoms): 348 to 1,406 s each on 16 vCPUs (AMD EPYC, Intel Xeon)."]}